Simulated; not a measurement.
{"formula": "K2PdC2", "space_group": "P-3m1", "property": "large polarons", "method": {"name": "r²SCAN, by Fröhlich's model and Feynman's solution of it, from the band masses, the Born charges and the vibrations at Γ", "program": "dft", "known_error": "In our tests on six simple semiconductors and halides, the electrons' coupling lay within 20% of the value that follows from measurements in five (listed by Devreese, arXiv:cond-mat/0004497) and was half of it in CuCl (whose measured phonon we took from memory), and holes, edges of d or f bands and compounds of Pb, Bi or Po weren't tested."}, "notes": ["Masses are in electron masses, at the polar phonons' energy from each band edge, and α is the Fröhlich coupling. The model leaves out short-range forces, which can trap a carrier whatever its α.", "The remaining notes are on the crystal's structure and ground state.", "In an intermetallic compound, boride, carbide or silicide of a transition metal, the gap in r²SCAN can be too wide as well as too narrow."], "values": {"electron_frohlich_coupling": 2.04, "electron_polaron_binding_meV": 35, "electron_polaron_mass_m_e": 0.63, "hole_frohlich_coupling": 4.3, "hole_polaron_binding_meV": 86, "hole_polaron_mass_m_e": null, "mean_longitudinal_polar_phonon_meV": 16}, "structure": {"cell": {"a": 5.113, "c": 5.26}, "sites": [["K", "2d", "1/3", "2/3", 0.2826], ["Pd", "1a", 0, 0, 0], ["C", "2c", 0, 0, 0.38]], "relaxed_in": "r²SCAN", "starting_structure": "a calculated one from the Materials Project"}, "ground_state": {"method": "r²SCAN", "program": "dft", "energy_above_hull_meV_per_atom": 0, "magnetic_order": "none"}, "notes_on_the_results": {"notes": ["ε∞ is 4.95 and ε₀ is 9.96, and 1/ε∞ − 1/ε₀, as a mean over directions, is 0.101. The longitudinal polar modes that screen most lie between 8 and 40 meV. One mean stands for them only roughly.", "Electrons, at L: the conductivity mass is 0.40, and α uses ⟨√m⟩² = 0.45. Summed over the polar modes, α is 2.04, and with a mean phonon of 17 meV the length √(ħ/2mω) is 22.5 Å. The polaron is bound by 35.4 meV, and its mass is 0.63. With the band's anisotropy, the coupling is taken to add to the polaron's mass as α = 2.35 would in a round band. By direction and band, the masses run from about 0.21 to 0.93 or more, so one mass stands for them only roughly.", "Holes, at A: the conductivity mass is 0.79, and α uses ⟨√m⟩² = 2.0, over 2 bands. Summed over the polar modes, α is 4.30, and with a mean phonon of 19 meV the length √(ħ/2mω) is 9.9 Å. The polaron is bound by 86.5 meV, and its mass is 39. With the band's anisotropy, the coupling is taken to add to the polaron's mass as α = 8.62 would in a round band. The bands' mixing, which is left out, would make the polaron heavier. By direction and band, the masses run from about 0.26 to 29 or more, so one mass stands for them only roughly. The polaron's mass counts as no value, since at so strong a coupling it rises steeply with any error in α, and the carrier may trap itself. At L the valence bands are within 0.03 eV of this edge, which a parabola with that conductivity mass wouldn't be, so the holes' values are rough."]}, "run_times": {"this_property": ["r²SCAN DFPT Γ-point phonons, permittivity and Born charges with their ground state (5 atoms, 135 k-points, 972-point k-mesh for the density and further k-points of its own for the field's response): 70 s on 4 vCPUs (AMD EPYC).", "r²SCAN DFPT Γ-point phonons with their ground state (5 atoms, 600 k-points): 16 s on 16 vCPUs (AMD EPYC).", "r²SCAN single point with band energies, 5 runs (5 atoms, 5×5×5 k-mesh): from 7 s (bands at 13 k-points) to 10 s (bands at 68 k-points) on 4 vCPUs (AMD EPYC), summing to 46 s.", "Together these used 12 vCPU-minutes."]}}